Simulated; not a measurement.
{"formula": "Na2MnP5O15", "space_group": "P2_1/m", "property": "band gap", "method": {"name": "HSE06, without phonons or spin–orbit coupling", "program": "dft", "known_error": "In our tests on 44 magnetic insulators of 3d metals, HSE06 missed the measured gap, mostly an edge of absorption, by 0.7 eV on average, and was usually too wide."}, "notes": ["Whether the gap is direct is judged in the zone of the magnetic cell, which is twice as large as the crystal's primitive cell and folds its bands.", "Excitations within a partly filled d shell can absorb light far below this gap.", "The remaining notes are on the crystal's structure and ground state.", "r²SCAN+U can choose the wrong magnetic order, or give one to a crystal that really has none."], "structure": {"cell": {"a": 5.205, "b": 13.519, "c": 8.769, "beta": 103.49}, "sites": [["Na", "4f", 0.4241, 0.1097, 0.3713], ["Mn", "2a", 0, 0, 0], ["P", "2e", 0.9553, 0.25, 0.4937], ["P", "4f", 0.1504, 0.0777, 0.6895], ["P", "4f", 0.4809, 0.6401, 0.0129], ["O", "2e", 0.215, 0.25, 0.4523], ["O", "2e", 0.4925, 0.25, 0.0418], ["O", "2e", 0.7039, 0.25, 0.3737], ["O", "4f", 0.0101, 0.0112, 0.7832], ["O", "4f", 0.0604, 0.6582, 0.388], ["O", "4f", 0.1936, 0.6225, 0.0087], ["O", "4f", 0.2843, 0.0296, 0.5787], ["O", "4f", 0.3604, 0.1442, 0.8103], ["O", "4f", 0.3844, 0.0762, 0.0834]], "relaxed_in": "r²SCAN+U (U = 1.7 eV on Mn)", "starting_structure": "a measured one from the Crystallography Open Database"}, "values": {"band_gap_eV": 3.58, "gap_type": "direct", "least_direct_gap_eV": 3.58, "sizes_of_the_largest_moments_within_atomic_spheres_μB": {"Mn": 3.36}}, "ground_state": {"method": "r²SCAN+U", "program": "dft", "energy_above_hull_meV_per_atom": 0, "band_gap_eV": 2.05, "magnetic_order": "antiferromagnetic"}, "run_times": {"this_property": ["HSE06 single point with band energies (92 atoms, 4 k-points, bands at 1 k-point, spin-polarised): 66 s on 32 vCPUs (AMD EPYC)."]}}